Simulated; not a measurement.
{"formula": "Co2PdZn8", "space_group": "Immm", "property": "magnetic ground state among collinear orders", "method": {"name": "r²SCAN", "program": "dft", "known_error": "On metals of V to Ni other than oxides and halides in our tests, it told rightly whether a magnet has a net moment or is an antiferromagnet in 82 of 96, made strong magnets' net moments 14% too large on average, and gave moments to 13 of 22 that have no magnetic order. Its competing phases and elements may have used any of our builds. Put on one zero, their energies agreed within 0.13 meV per atom in nine of ten, but about one magnetic run in fifty ended in another state."}, "notes": ["The moments are spins alone, and a site's is that within a sphere whose radius is about 0.4 of its atom's shortest bond.", "r²SCAN puts the magnetic metals Cr, Fe and Co too low in energy beside many of their compounds, so one that has been made can seem unstable, most of all where that element is among its competing phases.", "Plain r²SCAN's moments in the antiferromagnetic metals that we tested were about right where the measured ones are large, but 1 to 2 μB too high where those are about 2 μB or less. Plain r²SCAN also gives moments, small or large, to many metals that have no magnetic order."], "caution": "Some of these results are doubtful; see the notes after them.", "values": {"magnetic_order": "antiferromagnetic", "kind_of_order_is_decided_in_this_method": true, "net_moment_μB_per_formula_unit": 0.0, "site_moments_μB": {"Co": [1.45, -1.45]}, "list_of_orders": [{"order": "spins opposed in all of the Co–Co pairs at 3.99 Å, none at 4.02 Å, none at 4.64 Å and none at 6.58 Å", "energy_meV_per_magnetic_atom": -22}, {"order": "spins opposed in none of the Co–Co pairs at 3.99 Å, none at 4.02 Å, all at 4.64 Å and none at 6.58 Å", "energy_meV_per_magnetic_atom": -17.6}, {"order": "spins opposed in half of the Co–Co pairs at 3.99 Å, all at 4.02 Å, all at 4.64 Å and all at 6.58 Å", "energy_meV_per_magnetic_atom": -15.6}, {"order": "the ground state's order (spins opposed in half of the Co–Co pairs at 3.99 Å, all at 4.02 Å, all at 4.64 Å and none at 6.58 Å)", "energy_meV_per_magnetic_atom": -15.3}, {"order": "parallel spins", "energy_meV_per_magnetic_atom": 0}]}, "structure": {"cell": {"a": 4.022, "b": 6.465, "c": 11.48}, "sites": [["Co", "4i", 0, 0, 0.2974], ["Pd", "2a", 0, 0, 0], ["Zn", "4h", 0, 0.1923, 0.5], ["Zn", "4j", 0.5, 0, 0.1543], ["Zn", "8l", 0, 0.2947, 0.1497]], "relaxed_in": "r²SCAN", "starting_structure": "a calculated one from the Alexandria database"}, "ground_state": {"method": "r²SCAN", "program": "dft", "energy_above_hull_meV_per_atom": 92}, "notes_on_the_results": {"notes": ["By their coarse meshes of k-points, the list's energies can be several meV off.", "Spins are opposed in half of the Co–Co pairs at 3.96 Å and in all at 4.02 Å. The spins form (101) layers 1.5 to 2.3 Å apart, two up and two down.", "This is the lowest state found from 11 collinear starts. The list's distances and energies, per Co, are from rougher runs with fewer k-points, on the structure relaxed from parallel spins. With the two compared states relaxed and with the full k-points, this state lies 30 meV per Co below parallel spins. The order that is lowest in the list ends 5.4 meV per Co above this one. The list leaves out further states, from −11.1 up."]}}